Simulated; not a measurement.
{"formula": "NaOsO2F2", "space_group": "P2_1/c", "property": "Mössbauer parameters", "of": {"nucleus": "189Os"}, "method": {"name": "r²SCAN", "program": "dft", "known_error": "These runs use the DFT code's usual PAW data, as the ground state did."}, "notes": ["The parameters are for atoms at rest. Velocities are for the γ ray of 36.2 keV. The coupling is eQVzz, for the ground level's tabulated quadrupole moment Q of +860 mb (Stone, IAEA, INDC(NDS)-0833, 2021).", "The hyperfine field rests on the calculated magnetic order, leaves out its orbital and dipolar parts, which can be as large, and isn't given as a value. It has hardly been tested at this nucleus, and may be several times off.", "The isomer shift is against a source of ¹⁸⁹Ir, from the density at the nucleus by a straight line that is fitted to the measured shifts of 5 sites. So few sites, none of them in an alloy, make the known error itself unsure, and three of them are complex ions, which we calculated in salts of our own choice. We haven't compared this nucleus's calculated couplings with measured ones.", "Spin–orbit coupling is left out, which can move the gradients at and beside Os. In our tests it moved some heavy elements' by next to nothing, and Bi's in Bi₂Se₃ by over half.", "The gradients are those of the magnetic state, whose order, uneven filling of the orbitals or slight distortion can give a site a gradient or an asymmetry that the structure's symmetry forbids.", "The gradient at Os depends on how its open d shell is filled, which spin–orbit coupling, left out here, can change. In our tests on four salts of Fe with nearly degenerate d orbitals, the splittings were mostly 1.6 to 3 times too large.", "The remaining notes are on the crystal's structure and ground state.", "With spin–orbit coupling a gap in r²SCAN is usually too narrow, so it needn't be nearer the real one than the gap without.", "The magnetic orders were compared without spin–orbit coupling, which is strong on Os, and can change which is lowest.", "r²SCAN can choose the wrong magnetic order, or give one to a crystal that really has none."], "caution": "The crystal's structure or ground state is in some doubt; see the notes after the results.", "values": {"sites": {"Os": {"isomer_shift_mm_per_s": 0.16, "quadrupole_coupling_mm_per_s": -15.66, "Vzz_1e21_V_per_m2": -22.0, "asymmetry": 0.27, "Vzz_axis": "towards a neighbouring O", "contact_hyperfine_field_T": null}}}, "structure": {"cell": {"a": 7.923, "b": 5.312, "c": 7.27, "beta": 100.98}, "sites": [["Na", "4e", 0.1393, 0.2092, 0.3895], ["Os", "4e", 0.3475, 0.7351, 0.2082], ["O", "4e", 0.3299, 0.6498, 0.9506], ["O", "4e", 0.4614, 0.0604, 0.7989], ["F", "4e", 0.1263, 0.543, 0.189], ["F", "4e", 0.1932, 0.0243, 0.1223]], "relaxed_in": "r²SCAN", "starting_structure": "a guess, made by putting other elements into another crystal's structure, and relaxing or resizing it with learned potentials"}, "ground_state": {"method": "r²SCAN", "program": "dft", "energy_above_hull_meV_per_atom": 0, "magnetic_order": "antiferromagnetic"}, "notes_on_the_results": {"notes": ["At Os the calculation gives a contact hyperfine field of size 99.9 T.", "By Löwdin's projections in the DFT code, Os's d orbitals hold 5.69 electrons, and dxy + dx²−y² − (dxz + dyz)/2 − dz² is −0.04, with z along the axis of Vzz. These counts move charge from anions to cations, so they compare only between sites with like neighbours, and to about 0.03 electron. A positive imbalance makes Vzz more positive, but uneven p orbitals, which aren't counted, often outweigh it.", "The remaining notes are on the crystal's structure and ground state.", "Without a U, the gap in r²SCAN of a compound with moments on an open d shell can be several times too narrow."]}, "run_times": {"this_property": ["r²SCAN single point with electric field gradients (24 atoms, 128 k-points, spin-polarised): 3.5 min on 4 vCPUs (Intel Xeon).", "r²SCAN single point (24 atoms, 128 k-points, spin-polarised): 83 s on 16 vCPUs (Intel Xeon).", "Together these used 36 vCPU-minutes."]}}